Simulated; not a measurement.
{"formula": "Tl2AgMnBr6", "space_group": "C2/m", "property": "band gap", "method": {"name": "HSE06, without phonons or spin–orbit coupling", "program": "dft", "known_error": "In our tests HSE06 and r²SCAN disagreed on which magnets are half-metals, as on Co₂MnSi and Co₂FeSi, and we have no test of one spin's gap against measurement."}, "notes": ["HSE06 exaggerates a metal's splitting of the spins, and can make a half-metal of one that really has no such gap, or no moments.", "The calculation keeps the crystal's symmetry, so it could miss a gap that needs orbitals or charges to order, or atoms to pair.", "The remaining notes are on the crystal's structure and ground state.", "r²SCAN+U+rVV10 can choose the wrong magnetic order, or give one to a crystal that really has none."], "caution": "The crystal's structure or ground state is in some doubt; see the notes after the results.", "structure": {"cell": {"a": 12.706, "b": 7.374, "c": 7.601, "beta": 125.64}, "sites": [["Tl", "4i", 0.2482, 0, 0.7397], ["Ag", "2a", 0, 0, 0], ["Mn", "2d", 0, 0.5, 0.5], ["Br", "4i", 0.253, 0, 0.1823], ["Br", "8j", 0.0382, 0.2551, 0.2988]], "relaxed_in": "r²SCAN+U+rVV10 (U = 1.7 eV on Mn)", "starting_structure": "a calculated one from the Open Quantum Materials Database"}, "values": {"band_gap_eV": 0.0, "gap_of_one_spin_eV": 4.12, "sizes_of_the_largest_moments_within_atomic_spheres_μB": {"Mn": 4.28, "Ag": 0.16}}, "ground_state": {"method": "r²SCAN+U+rVV10", "program": "dft", "energy_above_hull_meV_per_atom": 33, "band_gap_eV": 0.0, "band_gap_with_spin_orbit_eV": 0.0, "magnetic_order": "ferromagnetic"}, "notes_on_the_results": {"notes": ["It is a half-metal in HSE06: the minority spin has a gap of 4.12 eV, with the Fermi level about 0.6 eV above the gap's lower edge.", "In r²SCAN+U+rVV10 it is a half-metal too.", "The remaining notes are on the crystal's structure and ground state.", "The crystal comes out as a metal with its U, which suits insulators: a U favours moments, and an order of charges or orbitals that would open a gap can be missed."]}, "run_times": {"this_property": ["HSE06 single point with band energies (10 atoms, 60 k-points, bands at 8 k-points, spin-polarised): 66 s on 16 vCPUs (Intel Xeon).", "HSE06 single point with band energies (10 atoms, 60 k-points, bands at 8 k-points, spin-polarised): 50 s on 32 vCPUs (Intel Xeon).", "PBEsol+U single point, 2 runs (10 atoms, 2×2×2 k-mesh, spin-polarised): 6 to 7 s each on 4 vCPUs.", "PBEsol+U search for the lowest filling of the orbitals (10 atoms, 2×2×2 k-mesh, spin-polarised, light settings): 6 s on 4 vCPUs (AMD EPYC).", "Together these used 46 vCPU-minutes."]}}